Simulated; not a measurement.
{"formula": "TaC10N2H10Cl4", "space_group": "C2/m", "property": "magnetic ground state among collinear orders", "method": {"name": "r²SCAN+rVV10", "program": "dft", "known_error": "On insulators without a U in our tests, it told rightly whether a magnet has a net moment or is an antiferromagnet in 124 of 135, missed measured ordered moments by 0.4 μB on average, and gave an order to 9 of 22 that really have none. Its competing phases and elements may have used any of our builds. Put on one zero, their energies agreed within 0.13 meV per atom in nine of ten, but about one magnetic run in fifty ended in another state."}, "notes": ["The moments are spins alone, and a site's is that within a sphere whose radius is about 0.4 of its atom's shortest bond.", "The values with spin–orbit coupling rest on a further run, with no atom moved and the spins started along c. All the others leave it out.", "Without a U, the gap in r²SCAN+rVV10 of a compound with moments on an open d shell can be several times too narrow.", "The magnetic orders were compared without spin–orbit coupling, which is strong on Ta, and can change which is lowest."], "caution": "Some of these results are doubtful; see the notes after them.", "values": {"magnetic_order": "antiferromagnetic", "kind_of_order_is_decided_in_this_method": true, "net_moment_μB_per_formula_unit": 0.0, "site_moments_μB": {"Ta": [0.38, -0.38]}, "with_spin_orbit": {"sizes_of_spin_moments_μB": {"Ta": 0.37}}, "without_it_on_the_same_k_points": {"sizes_of_spin_moments_μB": {"Ta": 0.38}}, "list_of_orders": [{"order": "the ground state's order (spins opposed in none of the Ta–Ta pairs at 7.07 Å, all at 7.18 Å and all at 7.95 Å)", "energy_meV_per_magnetic_atom": -1.1}, {"order": "spins opposed in all of the Ta–Ta pairs at 7.07 Å, all at 7.18 Å and half at 7.95 Å", "energy_meV_per_magnetic_atom": -0.2}, {"order": "parallel spins", "energy_meV_per_magnetic_atom": 0}, {"order": "spins opposed in all of the Ta–Ta pairs at 7.07 Å, none at 7.18 Å and half at 7.95 Å", "energy_meV_per_magnetic_atom": 0.5}]}, "structure": {"cell": {"a": 14.244, "b": 7.068, "c": 7.182, "beta": 116.14}, "sites": [["N", "4i", 0.1471, 0, 0.2876], ["H", "4i", 0.0705, 0, 0.4749], ["H", "4i", 0.2308, 0, 0.8036], ["H", "4i", 0.2399, 0, 0.1318], ["H", "4i", 0.405, 0, 0.7954], ["H", "4i", 0.4071, 0, 0.4477], ["Ta", "2a", 0, 0, 0], ["C", "4i", 0.1464, 0, 0.4752], ["C", "4i", 0.2368, 0, 0.6587], ["C", "4i", 0.2412, 0, 0.2833], ["C", "4i", 0.333, 0, 0.6535], ["C", "4i", 0.3344, 0, 0.4614], ["Cl", "8j", 0.0702, 0.2336, 0.8596]], "relaxed_in": "r²SCAN+rVV10", "starting_structure": "a measured one from the Crystallography Open Database"}, "ground_state": {"method": "r²SCAN+rVV10", "program": "dft", "energy_above_hull_meV_per_atom": 176}, "notes_on_the_results": {"notes": ["By their coarse meshes of k-points, the list's energies can be several meV off.", "Spins are parallel out to 7.07 Å, and opposed in all of the Ta–Ta pairs at 7.18 Å and in all at 7.95 Å. With its spins parallel, the net moment is 1.00 μB per formula unit, which counts the spin outside the spheres too.", "This is the lowest state found from seven collinear starts. The list's distances and energies, per Ta, are from rougher runs with fewer k-points, on the structure relaxed from parallel spins. With the full k-points, and relaxed only where that promised a gain, this state lies 1.1 meV per Ta below parallel spins. Relaxing this order promised next to no gain, so its structure is the one to which the parallel start relaxed. The list leaves out further states, from +1.0 up."]}}